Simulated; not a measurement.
{"formula": "Li3AuHg2In3", "space_group": "P-62m", "property": "electric field gradients and quadrupole couplings", "method": {"name": "r²SCAN", "program": "dft", "known_error": "These runs use's own PAW data, which differ from the ground state's."}, "notes": ["The gradients are for atoms at rest. Vzz is the tensor's principal value of largest size. A coupling is the size of eQVzz/h, for the isotope's tabulated quadrupole moment Q (Stone, IAEA, INDC(NDS)-0833, 2021).", "Spin–orbit coupling is left out, which can move the gradients at and beside Au, Hg and In. In our tests it moved some heavy elements' by next to nothing, and Bi's in Bi₂Se₃ by over half.", "We haven't compared a gradient at Hg with measurement, so the known error doesn't cover it."], "caution": "Some of these results are doubtful; see the notes after them.", "values": {"sites": {"Li": {"Vzz_1e21_V_per_m2": 0.02}, "Au": {"Vzz_1e21_V_per_m2": 11.5, "asymmetry": 0.0, "Vzz_axis": "along c", "isotope": "197Au", "quadrupole_coupling_size_MHz": 151, "highest_NQR_line_MHz": 75.7}, "Hg": {"Vzz_1e21_V_per_m2": 33.6, "asymmetry": 0.0, "isotope": "201Hg", "quadrupole_coupling_size_MHz": 315, "highest_NQR_line_MHz": 157}, "In": {"Vzz_1e21_V_per_m2": 5.62, "asymmetry": 0.68, "isotope": "115In", "quadrupole_coupling_size_MHz": 105, "highest_NQR_line_MHz": 16.8}}}, "structure": {"cell": {"a": 8.021, "c": 3.275}, "sites": [["Li", "3f", 0.3691, 0, 0], ["Au", "1a", 0, 0, 0], ["Hg", "2d", "1/3", "2/3", 0.5], ["In", "3g", 0.7107, 0, 0.5]], "relaxed_in": "r²SCAN", "starting_structure": "a calculated one from the Alexandria database"}, "ground_state": {"method": "r²SCAN", "program": "dft", "energy_above_hull_meV_per_atom": 0, "magnetic_order": "none"}, "notes_on_the_results": {"notes": ["At Au, a coarser mesh of k-points changes the gradient by 6%.", "By Löwdin's projections in the DFT code, Au's d orbitals hold 9.67 electrons, and dxy + dx²−y² − (dxz + dyz)/2 − dz² is +0.01, with z along the axis of Vzz. These counts move charge from anions to cations, so they compare only between sites with like neighbours, and to about 0.03 electron. A positive imbalance makes Vzz more positive, but uneven p orbitals, which aren't counted, often outweigh it.", "The gradient at Au is less sure than the known error says. Those of linear gold(I) were 11 to 38% too small, and those of square-planar gold(III) up to 1.9 mm/s off, most of all where the measured one is near zero.", "At Li, Hg and In, a coarser mesh of k-points may change the gradient by up to a quarter, or by 0.04 × 10²¹ V/m² where it is small.", "At Li the asymmetry comes out as 0.70, and 7Li's coupling and highest NQR line as 0.023 and 0.012 MHz. Only Vzz is given as a value, and it shows only that the gradient is near zero, since in a metal so small a one may be mostly the k-mesh's noise."]}, "run_times": {"this_property": ["r²SCAN single point with electric field gradients (9 atoms, 2,500 k-points): 2.7 min on 4 vCPUs (Intel Xeon).", "r²SCAN single point with electric field gradients on a coarser k-mesh as a check (9 atoms, 1,216 k-points): 22 s on 4 vCPUs (Intel Xeon).", "r²SCAN single point (9 atoms, 540 k-points): 49 s on 4 vCPUs (Intel Xeon).", "Together these used 16 vCPU-minutes."]}}